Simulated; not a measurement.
{"formula": "LaGaTe2", "space_group": "P2_1/m", "property": "point defect", "of": {"defect": "N on Te's site", "site": ["Te", "2e", 0.7043, 0.25, 0.4207]}, "method": {"name": "HSE06 supercell at one k-point, with the atoms held where r²SCAN+rVV10 left them after a search in PBEsol, and corrected for its size", "program": "VASP 6.6.1, with our DFT code for the band gap and the permittivities, and pydefect 0.10.1 for the correction"}, "notes": ["Only the nearest neighbours are listed, so longer bonds may be left out.", "A shallow level's depth isn't the hybrid's own, since the model takes its mass and permittivity from the study in r²SCAN.", "The remaining notes are on the crystal's structure and ground state.", "The gap in r²SCAN+rVV10 is typically 20 to 30% too narrow, by our tests."], "caution": "Some of these results are doubtful; see the notes after them.", "values": {"host_band_gap_eV": 1.52, "stable_charges": [0, -1], "transition_levels": [{"charges": "0/-1", "above_valence_band_eV": 0.0, "below_conduction_band_eV": 1.52, "kind": "shallow acceptor"}]}, "structure": {"cell": {"a": 6.293, "b": 4.503, "c": 8.839, "beta": 110.32}, "sites": [["La", "2e", 0.1359, 0.25, 0.2919], ["Ga", "2e", 0.2663, 0.25, 0.8125], ["Te", "2e", 0.7043, 0.25, 0.4207], ["Te", "2e", 0.7241, 0.25, 0.9306]], "relaxed_in": "r²SCAN+rVV10", "starting_structure": "a calculated one from the Alexandria database"}, "ground_state": {"method": "r²SCAN+rVV10", "program": "our DFT code", "energy_above_hull_meV_per_atom": 23, "magnetic_order": "none"}, "notes_on_the_results": {"notes": ["Charges from +1 to −1 were calculated, in a supercell of 48 atoms whose images lie 11.0 Å apart. There, at one mean-value k-point, away from Γ, VASP relaxed ten defect structures with PBEsol, and then, with r²SCAN+rVV10, the best at each charge that the defect held. A relaxation stops, often at its first step in the second functional, once it is predicted to gain under 4 meV more in the first or 8 meV in the second, and that gain is counted. One that runs out of steps may have up to 50 meV left. The size correction (after Kumagai and Oba) uses a static permittivity of 20 to 39 by axis. Of two sites it is on the one that is lowest at a charge of −1, by 0.12 eV in PBEsol. Its other charges were started only there, and on another site its levels may differ.", "VASP then ran HSE06 on two of the defect's structures and on the perfect cell, with the atoms held. Those are the states that were stable in r²SCAN or might become so, and the hybrid hasn't tested any other charge. The valence-band top is the perfect cell's highest level, moved by r²SCAN's step from its k-point to the true top, and the gap of 1.5 eV is HSE06's by our DFT code. These values leave out spin–orbit coupling, which narrows the ground state's gap by 0.06 eV.", "As the Fermi level rises through the gap, the defect's charge goes from 0 to −1. (0/−1) is shallow: no deeper state of its hole was found, and a hydrogen-like model with a calculated band mass of 0.3 free-electron masses binds it by under 0.01 eV. No positive state was found to be stable in the gap.", "Counting from the valence-band top, the study from r²SCAN+rVV10's energies, in the same gap, has (0/−1) shallow, under 0.01 eV from the valence-band top by a hydrogen-like model.", "At a charge of −1, it has 3 La at 2.23 to 2.33 Å, where Te had 2 Ga at 3.10 Å and 4 La at 3.28 to 3.36 Å (of which 1 La is now 4.07 Å away and 2 Ga are now 3.92 to 4.03 Å away), and lies 0.9 Å off the site, and one La atom has moved 1.1 Å towards the defect's site.", "In HSE06 some of the charge is in a band at a charge of 0, so that state is left out.", "Much of the conduction-band bottom lies on La, whose 4f levels r²SCAN+rVV10 misplaces, so the defect's levels are less sure than usual.", "These further numbers aren't settled. A state at a charge of 0 isn't counted, since some of the charge is in a band. If it is counted, then by HSE06's own states, at 0 and −1, (0/−1) lies 0.06 eV above the valence-band top. The energy of so spread a hole depends on the cell. At its one k-point, the perfect crystal's highest filled level lies 0.25 eV below the valence-band top, and the hole gains up to 0.09 eV by exchange with itself."], "on_the_method": {"known_error": "Only two deep acceptors' levels were checked, which were 0.06 and 0.13 eV deeper than measured."}}, "run_times": {"this_property": ["Our DFT code, r²SCAN single point, 2 runs (8 atoms): 6 s (36 k-points) and 18 s (160 k-points) on 4 vCPUs (Intel Xeon).", "Our DFT code, r²SCAN single point with band energies, 4 runs (8 atoms, 36 k-points): from 8 s (bands at 20 k-points) to 18 s (bands at 110 k-points) on 4 vCPUs, summing to 52 s.", "Our DFT code, r²SCAN single point with band energies (8 atoms, 36 k-points, bands at 46 k-points): 5 s on 16 vCPUs (AMD EPYC).", "Our DFT code, HSE06 single point with band energies (8 atoms, 72 k-points, bands at 6 k-points): 4.0 min on 16 vCPUs (Intel Xeon).", "Our DFT code, r²SCAN single point with band energies (8 atoms, 96 k-points, bands at 4 k-points): 7 s on 4 vCPUs (AMD EPYC 9R45).", "Our DFT code, r²SCAN DFPT Γ-point phonons, permittivity and Born charges with their ground state (8 atoms, 96 k-points, 288-point k-mesh for the density and further k-points of its own for the field's response): 99 s on 16 vCPUs (AMD EPYC).", "pydefect, finite-size charge corrections, 11 runs: 2 to 4 s each on 4 vCPUs, summing to 33 s.", "Its runs, timed or not, include those on the perfect crystal, and the semilocal search for the defect's structures."]}}